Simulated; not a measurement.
{"series": "On fluorinated α-Al₂O₃(0001), with 15.3 F per nm², a compound of Al hands one CH₃ to one Al atom, and leaves with one of the surface's halogen atoms", "what_changes": "the ligands that stay", "about": "These values are gathered from the members' own records, and the series may have further members that aren't given here. A pair of members is compared in the methods that have both. The methods disagree on it if two put it in opposite orders, each by more than any stated margin, and it's otherwise too close to tell if one is within that margin. Signs are counted likewise. A percentage is null where the mean size is within the margin. Agreement between methods doesn't show that they're right.", "quantities": [{"quantity": "the adsorption energy, in eV", "methods_and_checks": ["A model of a step in thermal atomic layer etching. Materials and reagents are varied systematically, so this pair needn't be a known or workable etch. A star marks what is bound to the surface. Each gas is the one written molecule, though some would condense or form dimers, as those of Al and Ga do strongly. Plane-wave PAW DFT on slabs in the DFT code, with no zero-point terms. A learned potential proposed the structures, r²SCAN+rVV10 converged them, and any other method is a single point on those. This sort missed our check against the temperatures at which chlorosilanes begin to exchange Cl for F on fluoride powders, which tests only an order. Over 14 cases, the path's highest point over the free reagent in r²SCAN+rVV10 put 16 of 22 like pairs (73%) in the measured order, where the mark was 75% and chance gives 50%. No other reagent or sort of surface was tested. Si(CH₃)₄, which doesn't react, lay above SiCl₄ on 5 of the 5 fluorides that have both values, where the mark was 5 of 6. No single step's measured barrier was found. RPBE has no dispersion term, so can put a state that dispersion binds, as it does a large adsorbed molecule, far too high. The methods' agreement is therefore also counted without it. A search with twice the effort and another seed led DFT to a highest saddle or a product over 0.1 eV lower in 8 of 28 repeated cases (by up to 1.19 eV), and to another sort of outcome in 3. On bare oxides alone, it found a lower one in 4 of 7. "], "members": [{"member": "Al(CH₃)₃", "note": "F* + Al(CH₃)₃ → CH₃* + AlF(CH₃)₂. Its own record lists a doubt.", "r²SCAN+rVV10": -0.4, "HSE06-D3(BJ)": -0.49, "rev-vdW-DF2": -0.34, "RPBE": 0.23, "ωB97M-V": -0.43}, {"member": "AlCl(CH₃)₂", "note": "F* + AlCl(CH₃)₂ → CH₃* + AlFCl(CH₃). Its own record lists a doubt.", "r²SCAN+rVV10": -0.4, "HSE06-D3(BJ)": -0.5, "rev-vdW-DF2": -0.34, "RPBE": 0.21, "ωB97M-V": -0.42}], "agreement": {"margin": 0.03, "all methods but RPBE": {"on_each_member's_sign": {"agree": 2, "disagree": 0}, "on_each_pair's_order": {"agree": 0, "disagree": 0, "too_close_to_tell": 1}}, "all methods": {"on_each_member's_sign": {"agree": 0, "disagree": 2}, "on_each_pair's_order": {"agree": 0, "disagree": 0, "too_close_to_tell": 1}}, "HSE06-D3(BJ) against r²SCAN+rVV10": {"on_each_member's_sign": {"agree": 2, "disagree": 0}, "on_each_pair's_order": {"agree": 0, "disagree": 0, "too_close_to_tell": 1}, "mean_difference": -0.095, "mean_absolute_difference_as_percent_of_the_mean_size": 23.7, "mean_absolute_difference_in_changes_between_members_as_percent_of_their_mean_size": null}, "rev-vdW-DF2 against r²SCAN+rVV10": {"on_each_member's_sign": {"agree": 2, "disagree": 0}, "on_each_pair's_order": {"agree": 0, "disagree": 0, "too_close_to_tell": 1}, "mean_difference": 0.06, "mean_absolute_difference_as_percent_of_the_mean_size": 15.0, "mean_absolute_difference_in_changes_between_members_as_percent_of_their_mean_size": null}, "ωB97M-V against r²SCAN+rVV10": {"on_each_member's_sign": {"agree": 2, "disagree": 0}, "on_each_pair's_order": {"agree": 0, "disagree": 0, "too_close_to_tell": 1}, "mean_difference": -0.025, "mean_absolute_difference_as_percent_of_the_mean_size": 6.2, "mean_absolute_difference_in_changes_between_members_as_percent_of_their_mean_size": null}, "RPBE against r²SCAN+rVV10": {"on_each_member's_sign": {"agree": 0, "disagree": 2}, "on_each_pair's_order": {"agree": 0, "disagree": 0, "too_close_to_tell": 1}, "mean_difference": 0.62, "mean_absolute_difference_as_percent_of_the_mean_size": 155.0, "mean_absolute_difference_in_changes_between_members_as_percent_of_their_mean_size": null}}}, {"quantity": "the reaction energy, in eV", "methods_and_checks": ["A model of a step in thermal atomic layer etching. Materials and reagents are varied systematically, so this pair needn't be a known or workable etch. A star marks what is bound to the surface. Each gas is the one written molecule, though some would condense or form dimers, as those of Al and Ga do strongly. Plane-wave PAW DFT on slabs in the DFT code, with no zero-point terms. A learned potential proposed the structures, r²SCAN+rVV10 converged them, and any other method is a single point on those. This sort missed our check against the temperatures at which chlorosilanes begin to exchange Cl for F on fluoride powders, which tests only an order. Over 14 cases, the path's highest point over the free reagent in r²SCAN+rVV10 put 16 of 22 like pairs (73%) in the measured order, where the mark was 75% and chance gives 50%. No other reagent or sort of surface was tested. Si(CH₃)₄, which doesn't react, lay above SiCl₄ on 5 of the 5 fluorides that have both values, where the mark was 5 of 6. No single step's measured barrier was found. RPBE has no dispersion term, so can put a state that dispersion binds, as it does a large adsorbed molecule, far too high. The methods' agreement is therefore also counted without it. A search with twice the effort and another seed led DFT to a highest saddle or a product over 0.1 eV lower in 8 of 28 repeated cases (by up to 1.19 eV), and to another sort of outcome in 3. On bare oxides alone, it found a lower one in 4 of 7. "], "members": [{"member": "Al(CH₃)₃", "note": "F* + Al(CH₃)₃ → CH₃* + AlF(CH₃)₂. The surface after is in the lowest form that was found with the ligand on that atom, and not the path's own. Its own record lists a doubt.", "r²SCAN+rVV10": 0.85, "rev-vdW-DF2": 0.76, "RPBE": 0.97, "HSE06-D3(BJ)": 0.75, "ωB97M-V": 0.79}, {"member": "AlCl(CH₃)₂", "note": "F* + AlCl(CH₃)₂ → CH₃* + AlFCl(CH₃). The surface after is in the lowest form that was found with the ligand on that atom, and not the path's own. Its own record lists a doubt.", "r²SCAN+rVV10": 1.01, "rev-vdW-DF2": 0.93, "RPBE": 1.14, "HSE06-D3(BJ)": 0.92, "ωB97M-V": 0.96}], "agreement": {"margin": 0.03, "all methods but RPBE": {"on_each_member's_sign": {"agree": 2, "disagree": 0}, "on_each_pair's_order": {"agree": 1, "disagree": 0}}, "all methods": {"on_each_member's_sign": {"agree": 2, "disagree": 0}, "on_each_pair's_order": {"agree": 1, "disagree": 0}}, "rev-vdW-DF2 against r²SCAN+rVV10": {"on_each_member's_sign": {"agree": 2, "disagree": 0}, "on_each_pair's_order": {"agree": 1, "disagree": 0}, "mean_difference": -0.085, "mean_absolute_difference_as_percent_of_the_mean_size": 9.1, "mean_absolute_difference_in_changes_between_members_as_percent_of_their_mean_size": 6.3}, "HSE06-D3(BJ) against r²SCAN+rVV10": {"on_each_member's_sign": {"agree": 2, "disagree": 0}, "on_each_pair's_order": {"agree": 1, "disagree": 0}, "mean_difference": -0.095, "mean_absolute_difference_as_percent_of_the_mean_size": 10.2, "mean_absolute_difference_in_changes_between_members_as_percent_of_their_mean_size": 6.3}, "ωB97M-V against r²SCAN+rVV10": {"on_each_member's_sign": {"agree": 2, "disagree": 0}, "on_each_pair's_order": {"agree": 1, "disagree": 0}, "mean_difference": -0.055, "mean_absolute_difference_as_percent_of_the_mean_size": 5.9, "mean_absolute_difference_in_changes_between_members_as_percent_of_their_mean_size": 6.2}, "RPBE against r²SCAN+rVV10": {"on_each_member's_sign": {"agree": 2, "disagree": 0}, "on_each_pair's_order": {"agree": 1, "disagree": 0}, "mean_difference": 0.125, "mean_absolute_difference_as_percent_of_the_mean_size": 13.4, "mean_absolute_difference_in_changes_between_members_as_percent_of_their_mean_size": 6.2}}}]}